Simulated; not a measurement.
{"formula": "SrLaZn4", "space_group": "Imm2", "property": "relaxed structure and formation energy", "method": {"name": "r²SCAN", "program": "dft", "known_error": "On alloys and other crystals with few anions or none in our tests, it missed measured formation enthalpies by 0.05 eV per atom and volumes by 1.5% on average. Its competing phases and elements may have used one too. Put on one zero, their energies agreed within 0.13 meV per atom in nine of ten, but about one magnetic run in fifty ended in another state."}, "notes": ["A learned potential took the relaxation's first steps, and DFT finished it. No distortion of lower symmetry was looked for, except any that an order of spins or orbitals brings, so the crystal may be unstable against one.", "The hull is built from a list of measured and predicted phases of these elements, in the same method. Most of those were relaxed by a learned potential and then loosely by DFT, which in a few left the potential's cell as it was.", "The states at the Fermi level are averaged over about 0.1 eV.", "A label such as Zn1 counts that element's sites, in the structure's order.", "The formation energy is relative to fcc Sr (ferromagnetic in r²SCAN, unlike the real metal; the moments lower that metal by about 8 meV per Sr atom), double hcp La and hcp Zn."], "caution": "Some of these results are doubtful; see the notes after them.", "structure": {"cell": {"a": 4.639, "b": 7.676, "c": 7.722}, "sites": [["Sr", "2a", 0, 0, 0], ["La", "2b", 0, 0.5, 0.0757], ["Zn", "4d", 0, 0.1873, 0.3736], ["Zn", "4d", 0, 0.2958, 0.7058]], "relaxed_in": "r²SCAN", "before_relaxation": {"source": "a calculated one from the Open Quantum Materials Database", "space_group": "Imm2", "cell": {"a": 4.656, "b": 7.542, "c": 7.739}, "sites": [["Sr", "2a", 0, 0, 0], ["La", "2b", 0, 0.5, 0.0796], ["Zn", "4d", 0, 0.1887, 0.3758], ["Zn", "4d", 0, 0.2988, 0.7072]]}}, "values": {"formation_energy_eV_per_atom": -0.317, "energy_above_hull_meV_per_atom": 6, "cohesive_energy_eV_per_atom": 2.25, "band_gap_eV": 0.0, "states_at_fermi_level_per_eV_per_atom": 0.83, "unenhanced_sommerfeld_coefficient_mJ_per_K2_per_mol_of_atoms": 1.95, "density_g_per_cm3": 5.89, "volume_Å3_per_atom": 22.92, "magnetic_order": "none", "dimensions_of_bonding": 3, "is_polar": true, "nearest_neighbours_Å": {"Zn–Zn": 2.66, "La–Zn": 3.14, "Sr–Zn": 3.21}, "neighbours": {"Sr": "12 Zn (2 at 3.21, 6 at 3.22 and 4 at 3.48 Å) and 4 La (2 at 3.88 and 2 at 4.01 Å)", "La": "12 Zn at 3.14 to 3.40 Å and 4 Sr (2 at 3.88 and 2 at 4.01 Å)", "Zn1": "4 Zn (2 at 2.66, 1 at 2.70 and 1 at 2.88 Å), 3 La (2 at 3.14 and 1 at 3.32 Å) and 3 Sr (1 at 3.22 and 2 at 3.48 Å)", "Zn2": "4 Zn (2 at 2.66, 1 at 2.70 and 1 at 3.13 Å), 3 Sr (1 at 3.21 and 2 at 3.22 Å) and 3 La (1 at 3.26 and 2 at 3.40 Å)"}, "lowest_mixture_of_other_formulas": [{"formula": "LaZn2", "space_group": "Imma", "share_of_atoms": 0.5, "formation_energy_eV_per_atom": -0.4, "structure_is_from": "the Materials Project"}, {"formula": "SrZn2", "space_group": "Imma", "share_of_atoms": 0.5, "formation_energy_eV_per_atom": -0.246, "structure_is_from": "the Materials Project"}], "energy_above_that_mixture_meV_per_atom": 6}, "notes_on_the_results": {"notes": ["Another structure of this formula, one built by analogy with a form of SrErZn₄, in space group P6/mmm, lies 6 meV per atom below the crystal. That structure has a formation energy of −0.323 eV per atom and 24.2 Å³ per atom, and is listed with 6 atoms in its primitive cell. On its own mesh of k-points, that structure's gap is zero in r²SCAN.", "The relaxed crystal is itself among the listed phases, one from OQMD.", "No lower state came from starting with parallel spins."]}, "run_times": {"relaxation_and_ground_state": ["The learned potential PET-MAD, first guess at the structure, which DFT may not use (6 atoms): 12 s on 4 vCPUs (AMD EPYC).", "r²SCAN single point, 5 runs (6 atoms): from 10 s (256 k-points, light settings) to 27 s (768 k-points) on 4 vCPUs (AMD EPYC), summing to 97 s.", "r²SCAN relaxation (6 atoms, 288 k-points, 6 steps): 31 s on 4 vCPUs (AMD EPYC).", "r²SCAN single point with band energies (6 atoms, 320 k-points, bands at 231 k-points): 13 s on 16 vCPUs (AMD EPYC).", "Together these used 13 vCPU-minutes."]}}